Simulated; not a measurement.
{"formula": "Ru2Sn3", "space_group": "P-4c2", "property": "pair of antisites", "of": {"defect": "Ru and Sn on each other's sites", "charge": 0}, "method": {"name": "r²SCAN supercell, relaxed in a fixed cell", "program": "dft", "known_error": "It wasn't checked against measurement; in seven tests a larger cell changed it by up to 0.34 eV, and may change it by more where the two atoms aren't neighbours or leave their sites."}, "notes": ["An element's sites are numbered in the order in which the structure lists them.", "The values leave out spin–orbit coupling."], "caution": "The crystal's structure or ground state is in some doubt; see the notes after the results.", "values": {"energy_to_exchange_two_nearby_atoms_eV": null}, "structure": {"cell": {"a": 6.196, "c": 9.973}, "sites": [["Ru", "2a", 0, 0, 0.25], ["Ru", "2d", 0.5, 0.5, 0], ["Ru", "4i", 0, 0.5, 0.1238], ["Sn", "4e", 0.3205, 0.3205, 0.25], ["Sn", "8j", 0.1582, 0.2782, 0.9159]], "relaxed_in": "r²SCAN", "starting_structure": "a measured one from the Crystallography Open Database"}, "ground_state": {"method": "r²SCAN", "program": "dft", "energy_above_hull_meV_per_atom": 0, "magnetic_order": "none"}, "notes_on_the_results": {"notes": ["Its energy isn't settled. A pair that lies 0.68 eV above the cheapest fails a check. Of the 42 atoms over 5.0 Å away, it moves 3 by more than the 0.5 Å that is allowed. The largest such move is Sn's 0.84 Å, so the supercell may be too small for it, or the crystal unstable. In a supercell of 80 atoms that repeats every 12.4 Å, the calculation gave 4.48 eV for the exchange of Ru1–Sn1 (2.81 Å). The cell's net moment changed by 1.66 μB. A lone swap's energy in this crystal may be very different, so nothing here counts as a value. A learned potential (PET-OMat) gave DFT its first guess.", "The remaining notes are on the crystal's structure and ground state.", "The ground state's bands, in r²SCAN, touch or overlap only slightly, and that functional can close a real gap.", "Spin–orbit coupling takes the ground state's density of states at the Fermi level from 0.04 to 0.00 per eV per atom."]}, "run_times": {"this_property": ["The learned potential PET-OMat, relaxations of a supercell with an antisite pair, 2 runs (80 atoms): 44 s (1 defect position) and 71 s (7 defect positions) on 16 vCPUs.", "r²SCAN relaxation in a fixed cell, 10 runs (80 atoms, 16 k-points): from 2.1 min (5 steps) to 14 min (15 steps) on 16 vCPUs (AMD EPYC), summing to 60 min.", "r²SCAN single point, 13 runs: from 33 s (20 atoms, 500 k-points) to 9.8 min (80 atoms, 5×5×5 k-mesh) on 16 vCPUs (AMD EPYC), summing to 81 min.", "r²SCAN single point (20 atoms, 64 k-points): 26 s on 4 vCPUs (AMD EPYC).", "r²SCAN single point (80 atoms, 5×5×5 k-mesh, spin-polarised): 20 min on 32 vCPUs (AMD EPYC).", "Together these used 49 vCPU-hours.", "Its runs, timed or not, include those on the perfect crystal."]}}